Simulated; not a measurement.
{"formula": "GdAuPb", "space_group": "F-43m", "property": "phonon-limited electrical resistivity", "method": {"name": "An attempt at harmonic phonons and their coupling to each spin's electrons by linear response in PBEsol, without spin–orbit coupling", "program": "dft", "known_error": "It leaves out magnons and disorder of the spins, and in our tests it gave 0.24 to 0.79 times the measured resistivities of seven magnets that are ordered at 300 K, and Fe's current a polarisation of 21%, against 77% measured in a film (arXiv:2412.20531), but no crystal in those tests has f electrons among its bands."}, "notes": ["It's in PBEsol since we don't run r²SCAN's linear response on magnets.", "The remaining notes are on the crystal's structure and ground state.", "r²SCAN can choose the wrong magnetic order in a metal."], "structure": {"cell": {"a": 6.841}, "sites": [["Gd", "4a", 0, 0, 0], ["Au", "4c", 0.25, 0.25, 0.25], ["Pb", "4b", 0.5, 0.5, 0.5]], "relaxed_in": "r²SCAN", "starting_structure": "a measured one from the Crystallography Open Database"}, "values": {"resistivity_300K_microohm_cm": null}, "ground_state": {"method": "r²SCAN", "program": "dft", "energy_above_hull_meV_per_atom": 0, "magnetic_order": "antiferromagnetic"}, "notes_on_the_results": {"notes": ["No value is given. It is a semimetal or a poor metal, with a plasma energy of 0.16 eV and 0.01 states per eV per atom in PBEsol for both spins together, whose few or slow carriers depend too much on the functional and the mesh. For the linear response, the crystal was first relaxed again in PBEsol, where its volume is 2.5% smaller. The moments within its atoms' spheres are 2% below the ground state's. PBEsol treats the f electrons of Gd as ordinary band electrons, which is wrong where they are nearly localised.", "The Fermi surface's mesh misses too much of each spin's carriers to share the current between the spins.", "The remaining notes are on the crystal's structure and ground state.", "Spin–orbit coupling takes the ground state's density of states at the Fermi level from 0.02 to 0.06 per eV per atom."]}, "run_times": {"this_property": ["PBEsol single point, 2 runs (6 atoms, spin-polarised): 6 s (64 k-points) and 26 s (784 k-points) on 4 vCPUs (Intel Xeon).", "PBEsol relaxation (6 atoms, 256 k-points, spin-polarised, 5 steps): 23 s on 4 vCPUs (Intel Xeon).", "PBEsol DFPT electron–phonon coupling with its ground state and Boltzmann resistivity (6 atoms, 128 k-points, 16-point q-mesh, 3,456-point fine k- and q-mesh, spin-polarised): 26 min on 60 vCPUs (Intel Xeon).", "Together these used 26 vCPU-hours."]}}